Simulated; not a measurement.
{"formula": "Ba2YWO6", "space_group": "C2/m", "property": "infrared spectrum", "method": {"name": "r²SCAN+U (U = 3 eV on W), from the harmonic vibrations at Γ and the Born charges, with those charges from Berry phases, and with the electronic permittivity in HSE06", "program": "dft", "known_error": "In our tests of r²SCAN on 200 measured infrared and Raman lines of 41 crystals, half of the frequencies were within 1.6% and nine in ten within 7%, soft ones worst, but no intensity was compared with a measurement; none of those tests was on a magnet."}, "notes": ["In our tests HSE06's electronic permittivity was 5% below the measured one in MnO, and 7 to 25% below PBEsol+U's in four oxides.", "By symmetry, the optical modes are 6Ag + 6Bg, seen in Raman spectra alone; and 5Au + 10Bu, seen in infrared spectra alone.", "Only a few kinds of bond are examined in naming a mode's motion, so it may also stretch others.", "The magnetic order has less symmetry than the atoms, and the modes are averaged over its domains, so any splitting that it causes is left out.", "The lines are at their harmonic, transverse frequencies. Stability away from Γ wasn't calculated. Intensities are areas, averaged over directions and for a mole of the formula as it's written. A relative one has the largest as 100, and is null where symmetry forbids the line. Brackets give the direction of the field that is absorbed. Only the main shares of the kinetic energy are given.", "The values leave out spin–orbit coupling.", "The remaining notes are on the crystal's structure and ground state.", "The gap in r²SCAN+U may be too narrow, but a U on Mo or W can also open a gap in a crystal that is really a metal.", "The magnetic orders were compared without spin–orbit coupling, which is strong on W, and can change which is lowest.", "r²SCAN+U can choose the wrong magnetic order, or give one to a crystal that really has none.", "A U can give moments to a compound with one d electron that really has none, as it does the metal SrVO₃, and VO₂, whose ions really pair."], "caution": "Some of these results are doubtful; see the notes after them.", "values": {"infrared_active_lines": 15, "strongest_line_cm-1": 575, "its_intensity_km_per_mol": 1875, "total_intensity_km_per_mol": 11474, "highest_polar_longitudinal_frequency_cm-1": 748, "lines": [{"frequency_cm-1": 18, "symmetry": "Bg", "relative_intensity": null, "raman_active": true, "kinetic_energy": "O 96%", "motion": "turns WO₆ groups"}, {"frequency_cm-1": 68, "symmetry": "Bg", "relative_intensity": null, "raman_active": true, "kinetic_energy": "O 97%", "motion": "turns WO₆ groups"}, {"frequency_cm-1": 89, "symmetry": "Ag", "relative_intensity": null, "raman_active": true, "kinetic_energy": "O 91%", "motion": "turns WO₆ groups"}, {"frequency_cm-1": 95, "symmetry": "Bu (⊥ b)", "relative_intensity": 24, "raman_active": false, "kinetic_energy": "Ba 55%, O 21%, W 20%"}, {"frequency_cm-1": 99, "symmetry": "Bg", "relative_intensity": null, "raman_active": true, "kinetic_energy": "Ba 96%"}, {"frequency_cm-1": 102, "symmetry": "Bg", "relative_intensity": null, "raman_active": true, "kinetic_energy": "Ba 96%"}, {"frequency_cm-1": 105, "symmetry": "Ag", "relative_intensity": null, "raman_active": true, "kinetic_energy": "Ba 90%"}, {"frequency_cm-1": 108, "symmetry": "Bu (⊥ b)", "relative_intensity": 17, "raman_active": false, "kinetic_energy": "Ba 56%, W 21%, O 18%"}, {"frequency_cm-1": 113, "symmetry": "Au (∥ b)", "relative_intensity": 18, "raman_active": false, "kinetic_energy": "Ba 56%, W 21%, O 18%"}, {"frequency_cm-1": 197, "symmetry": "Bu (⊥ b)", "relative_intensity": 31, "raman_active": false, "kinetic_energy": "O 80%, Y 16%", "motion": "bends WO₆ groups"}, {"frequency_cm-1": 206, "symmetry": "Au (∥ b)", "relative_intensity": 46, "raman_active": false, "kinetic_energy": "O 77%, Y 20%", "motion": "bends WO₆ groups"}, {"frequency_cm-1": 208, "symmetry": "Bu (⊥ b)", "relative_intensity": 9, "raman_active": false, "kinetic_energy": "O 95%", "motion": "bends WO₆ groups"}, {"frequency_cm-1": 209, "symmetry": "Bu (⊥ b)", "relative_intensity": 83, "raman_active": false, "kinetic_energy": "Y 48%, O 46%"}, {"frequency_cm-1": 242, "symmetry": "Bu (⊥ b)", "relative_intensity": 9, "raman_active": false, "kinetic_energy": "Y 62%, O 23%"}, {"frequency_cm-1": 242, "symmetry": "Au (∥ b)", "relative_intensity": 4, "raman_active": false, "kinetic_energy": "Y 60%, O 22%, W 18%"}, {"frequency_cm-1": 277, "symmetry": "Bu (⊥ b)", "relative_intensity": 16, "raman_active": false, "kinetic_energy": "W 44%, Y 31%, O 25%"}, {"frequency_cm-1": 295, "symmetry": "Bu (⊥ b)", "relative_intensity": 46, "raman_active": false, "kinetic_energy": "O 67%, W 31%", "motion": "bends WO₆ groups"}, {"frequency_cm-1": 297, "symmetry": "Au (∥ b)", "relative_intensity": 46, "raman_active": false, "kinetic_energy": "O 71%, W 28%", "motion": "bends WO₆ groups"}, {"frequency_cm-1": 301, "symmetry": "Bg", "relative_intensity": null, "raman_active": true, "kinetic_energy": "O 99%", "motion": "bends WO₆ groups"}, {"frequency_cm-1": 310, "symmetry": "Ag", "relative_intensity": null, "raman_active": true, "kinetic_energy": "O 99%", "motion": "bends WO₆ groups"}, {"frequency_cm-1": 333, "symmetry": "Bg", "relative_intensity": null, "raman_active": true, "kinetic_energy": "O 99%", "motion": "bends WO₆ groups"}, {"frequency_cm-1": 520, "symmetry": "Bu (⊥ b)", "relative_intensity": 82, "raman_active": false, "kinetic_energy": "O 98%", "motion": "stretches W–O antisymmetrically"}, {"frequency_cm-1": 521, "symmetry": "Au (∥ b)", "relative_intensity": 82, "raman_active": false, "kinetic_energy": "O 98%", "motion": "stretches W–O antisymmetrically"}, {"frequency_cm-1": 575, "symmetry": "Bu (⊥ b)", "relative_intensity": 100, "raman_active": false, "kinetic_energy": "O 96%", "motion": "stretches W–O antisymmetrically"}, {"frequency_cm-1": 579, "symmetry": "Ag", "relative_intensity": null, "raman_active": true, "kinetic_energy": "O 100%", "motion": "stretches W–O antisymmetrically"}, {"frequency_cm-1": 595, "symmetry": "Ag", "relative_intensity": null, "raman_active": true, "kinetic_energy": "O 100%", "motion": "stretches W–O antisymmetrically"}, {"frequency_cm-1": 818, "symmetry": "Ag", "relative_intensity": null, "raman_active": true, "kinetic_energy": "O 100%", "motion": "stretches W–O symmetrically"}]}, "structure": {"cell": {"a": 8.467, "b": 8.5, "c": 5.923, "beta": 135.49}, "sites": [["Ba", "4g", 0, 0.2512, 0], ["Y", "2c", 0, 0, 0.5], ["W", "2d", 0, 0.5, 0.5], ["O", "4h", 0, 0.2623, 0.5], ["O", "4i", 0.2496, 0, 0.04], ["O", "4i", 0.2832, 0, 0.5416]], "relaxed_in": "r²SCAN+U (U = 3 eV on W)", "starting_structure": "a calculated one from the Alexandria database"}, "ground_state": {"method": "r²SCAN+U", "program": "dft", "energy_above_hull_meV_per_atom": 0, "magnetic_order": "antiferromagnetic"}, "notes_on_the_results": {"notes": ["The second strongest line, at 209 cm⁻¹, is 83% as strong as the strongest, so a small error could make them change places.", "The Born charges, as means over directions and each element's atoms, are 2.74 for Ba, 4.74 for Y, 6.15 for W and −2.73 for O. A line's dipole needn't follow from the mean Born charges, since their principal values run from −4.69 to −1.78 for O.", "The lowest vibration at Γ, at 18 cm⁻¹, is too near zero to tell whether the crystal would distort.", "The remaining notes are on the crystal's structure and ground state.", "The lowest calculated mixture of competing phases rests on the fitted energy of W, with which that metal's compounds are usually off by 0.1 eV for each of its atoms, and seldom by over 0.3. Alloys and other metal-rich compounds of W are left out in r²SCAN+U, and one of them might lower the mixture."]}, "run_times": {"this_property": ["r²SCAN+U finite-difference Γ-point phonons with their ground state (20 atoms, 72 k-points, spin-polarised): 25 min on 16 vCPUs (AMD EPYC).", "r²SCAN+U single point with Berry-phase polarisation, 31 runs (20 atoms, 245 k-points, spin-polarised): 40 s to 2.6 min each on 16 vCPUs, summing to 43 min.", "HSE06 single point (20 atoms, 36 k-points, spin-polarised): 33 min on 16 vCPUs (AMD EPYC).", "HSE06 DFPT permittivity and Born charges with their ground state (20 atoms, 36 k-points, spin-polarised): 72 min on 32 vCPUs (AMD EPYC).", "Together these used 65 vCPU-hours."]}}